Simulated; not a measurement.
{"formula": "Na3MgCo2O6", "space_group": "C2", "property": "band gap", "method": {"name": "HSE06, without phonons or spin–orbit coupling", "program": "dft", "known_error": "In our tests on 44 magnetic insulators of 3d metals, HSE06 missed the measured gap, mostly an edge of absorption, by 0.7 eV on average, and was usually too wide."}, "notes": ["Whether the gap is direct is judged in the zone of the magnetic cell, which is twice as large as the crystal's primitive cell and folds its bands.", "Excitations within a partly filled d shell can absorb light far below this gap.", "The remaining notes are on the crystal's structure and ground state.", "The crystal's structure is within 0.1 Å of space group C2/m.", "r²SCAN+U can choose the wrong magnetic order, or give one to a crystal that really has none.", "With a U, an order of the d orbitals can distort a crystal far more than it really does."], "structure": {"cell": {"a": 5.063, "b": 8.778, "c": 5.508, "beta": 107.92}, "sites": [["Na", "2a", 0, 0, 0], ["Na", "2a", 0, 0.3292, 0], ["Na", "2a", 0, 0.6665, 0], ["Mg", "2b", 0, 0.1651, 0.5], ["Co", "2b", 0, 0.4984, 0.5], ["Co", "2b", 0, 0.832, 0.5], ["O", "4c", 0.2144, 0.6625, 0.6951], ["O", "4c", 0.2367, 0.3419, 0.6944], ["O", "4c", 0.2448, 0.9908, 0.6942]], "relaxed_in": "r²SCAN+U (U = 2.3 eV on Co)", "starting_structure": "a guess, made by putting other elements into another crystal's structure, and relaxing or resizing it with learned potentials"}, "values": {"band_gap_eV": 2.94, "gap_type": "indirect, but nearly direct", "least_direct_gap_eV": 2.95, "sizes_of_the_largest_moments_within_atomic_spheres_μB": {"Co": 1.11}}, "ground_state": {"method": "r²SCAN+U", "program": "dft", "energy_above_hull_meV_per_atom": 0, "band_gap_eV": 1.73, "magnetic_order": "antiferromagnetic"}, "notes_on_the_results": {"notes": ["The remaining notes are on the crystal's structure and ground state.", "The crystal's relaxation began in space group C2/m with 12 atoms in the primitive cell, and didn't keep that symmetry."]}, "run_times": {"this_property": ["HSE06 single point with band energies (24 atoms, 32 k-points, bands at 5 k-points, spin-polarised): 1.8 min on 16 vCPUs (AMD EPYC)."]}}